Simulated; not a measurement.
{"formula": "MgSiO3", "space_group": "R-3", "property": "the elastic constants, and the bulk, shear and Young's moduli", "method": {"name": "small strains, starting from the crystal as relaxed in PBEsol", "program": "our DFT code", "run_in": "PBEsol", "as_run": ["Our DFT code strained the relaxed crystal, in PBEsol."], "in_general": "The cell is strained slightly along each independent direction, its atoms are relaxed, and the elastic constants are read from the stresses, in the ground state's own method and magnetic order. The moduli are Hill's means for a dense polycrystal at 0 K. They say how a perfect crystal gives at first, and nothing of when it yields or breaks. Our DFT code, VASP or ABINIT gives the forces and stresses, and our own scripts fit the constants to them. Outside our DFT code they also relax the atoms, and they correct VASP's stress for its cutoff."}, "notes": ["Our DFT code strained the relaxed crystal, in PBEsol."], "structure": {"cell": {"a": 4.746, "c": 13.592}, "sites": [["Mg", "6c", 0, 0, 0.1398], ["Si", "6c", 0, 0, 0.342], ["O", "18f", 0.0116, 0.3814, 0.9262]], "relaxed_in": "PBEsol", "starting_structure": "a calculated one from the Materials Project"}, "values": {"bulk_modulus_in_GPa": 199, "shear_modulus_in_GPa": 124, "Young's_modulus_in_GPa": 308}, "notes_on_the_results": {"notes": ["Elastic constants in GPa (atoms relaxed under strains of about 1%, x along a and y in the plane of a and b): C₁₁ = 434, C₁₂ = 146, C₁₃ = 77.8, C₃₃ = 348, C₄₄ = 101, C₁₄ = 16.1, C₁₅ = 25.5.", "A polycrystal, by Hill's mean: bulk modulus 199 GPa, shear modulus 124 GPa, Young's modulus 308 GPa, Poisson's ratio 0.24."]}, "run_times": {"this_calculation": ["Our DFT code, PBEsol relaxation in a fixed cell for the elastic constants, 4 runs (10 atoms, 6×6×6 k-mesh, 5 steps): 6 to 14 s each on 16 vCPUs, summing to 33 s."]}}